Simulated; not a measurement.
{"formula": "Ca2P2S6", "space_group": "P2_1/c", "property": "point defect", "of": {"defect": "interstitial H"}, "method": {"name": "DD-RSH-CAM supercell at one k-point, with the atoms held where r²SCAN left them after a search in PBEsol, and corrected for its size", "program": "VASP 6.6.1, with our DFT code for the band gap and the permittivities, and pydefect 0.10.1 for the correction", "known_error": "Hydrogen's levels were 0.13 eV from measured ones on average in eight semiconductors, though in wide gaps it came out deep where a shallow state is also seen."}, "notes": ["Charges from +1 to −3 were calculated, in a supercell of 60 atoms whose images lie 9.8 Å apart. There, at one mean-value k-point, away from Γ, VASP relaxed 19 defect structures with PBEsol, and then, with r²SCAN, the best at each charge that the defect held. A relaxation stops, often at its first step in the second functional, once it is predicted to gain under 4 meV more in the first or 8 meV in the second, and that gain is counted. One that runs out of steps may have up to 50 meV left. The size correction (after Kumagai and Oba) uses a static permittivity of 8.8 to 11.6 by axis.", "The study in r²SCAN has these doubts. A charge more negative than −1 would be unusual for this defect, and isn't counted. Its last electrons may be trapped on the host's atoms beside it. Whether a charge more negative than −1 is stable isn't known, since that turns on an energy that this method can't give. The hybrid ran only on its structures, so a level beside a charge of −3 isn't settled here either.", "Only its likeliest places were calculated, so a lower one may have been missed. Only the nearest neighbours are listed, so longer bonds may be left out.", "The remaining notes are on the crystal's structure and ground state.", "The gap in r²SCAN is typically 20 to 30% too narrow, by our tests."], "caution": "Some of these results are doubtful; see the notes after them.", "structure": {"cell": {"a": 6.575, "b": 7.316, "c": 11.135, "beta": 124.07}, "sites": [["Ca", "4e", 0.2134, 0.1193, 0.2525], ["P", "4e", 0.1351, 0.6087, 0.0659], ["S", "4e", 0.0797, 0.1937, 0.9324], ["S", "4e", 0.2748, 0.6933, 0.9531], ["S", "4e", 0.3832, 0.0067, 0.7592]], "relaxed_in": "r²SCAN", "starting_structure": "a calculated one from the Materials Project"}, "values": {"host_band_gap_eV": 4.93, "stable_charges": [1, -1], "further_charges_may_be_stable": true, "transition_levels": [{"charges": "+1/-1", "above_valence_band_eV": 2.8, "below_conduction_band_eV": 2.12}]}, "ground_state": {"method": "r²SCAN", "program": "our DFT code", "energy_above_hull_meV_per_atom": 0, "magnetic_order": "none"}, "notes_on_the_results": {"notes": ["VASP then ran DD-RSH-CAM on five of the defect's structures and on the perfect cell, with the atoms held. Those are the states that were stable in r²SCAN or might become so, and the hybrid hasn't tested any other charge. The valence-band top is the perfect cell's highest level, moved by r²SCAN's step from its k-point to the true top, and the gap of 4.9 eV is DD-RSH-CAM's by our DFT code. DD-RSH-CAM's share of exact exchange falls from 100% at short range to 20% at long range, which is the inverse of the crystal's electronic permittivity, and is half way between at 0.4 Å.", "As the Fermi level rises through the gap, the defect's charge seems to go from +1 to −1, then −3. (+1/−1) lies 2.80 eV above the valence-band top and 2.12 eV below the conduction-band bottom. It takes more than one electron at once (negative U), and there the charge 0 lies 0.36 eV higher. (−1/−3) isn't settled, and came out 4.33 eV above the valence-band top and 0.60 eV below the conduction-band bottom. It takes more than one electron at once (negative U), and there the charge −2 lies 0.29 eV higher.", "Counting from the valence-band top, the study from r²SCAN's energies, in HSE06's gap of 4.2 eV, has (+1/−1) at 2.34 eV; (−1/−3) at 3.84 eV. That puts (+1/−1) 1.89 eV and (−1/−3) 0.38 eV below HSE06's conduction-band bottom. Not all of that study's levels are settled.", "At a charge of +1, it has 1 S at 1.35 Å. At a charge of −1, it has 1 P at 1.42 Å. At a charge of −3, it has 1 P at 1.44 Å, and one P atom has moved 0.9 Å towards it."]}, "run_times": {"this_property": ["Our DFT code, r²SCAN DFPT permittivity and Born charges with their ground state (20 atoms, 24 k-points, further k-points of its own for the field's response): 18 s on 16 vCPUs (AMD EPYC).", "Our DFT code, RPA@r²SCAN dielectric matrix at one q-point with its ground state (20 atoms, 2 k-points, 1,851 empty bands, 150 eV screening cutoff): 75 s on 16 vCPUs (AMD EPYC).", "Our DFT code, DD-RSH-CAM single point (20 atoms, 12 k-points): 67 s on 16 vCPUs (AMD EPYC).", "Our DFT code, DD-RSH-CAM's screened stand-in single point with band energies (20 atoms, 12 k-points, bands at 3 k-points): 1.8 min on 16 vCPUs (AMD EPYC).", "Our DFT code, r²SCAN single point (20 atoms, 24 k-points): 10 s on 4 vCPUs (AMD EPYC).", "Our DFT code, HSE06 single point with band energies (20 atoms, 12 k-points, bands at 3 k-points): 85 s on 16 vCPUs (AMD EPYC).", "Our DFT code, r²SCAN single point with band energies (20 atoms, 54 k-points, bands at 4 k-points): 8 s on 16 vCPUs (AMD EPYC).", "Our DFT code, r²SCAN DFPT Γ-point phonons, permittivity and Born charges with their ground state (20 atoms, 24 k-points, further k-points of its own for the field's response): 45 s on 16 vCPUs (AMD EPYC).", "pydefect, finite-size charge corrections, 25 runs: 2 to 3 s each on 4 vCPUs, summing to 51 s.", "Its runs, timed or not, include those on the perfect crystal, and the semilocal search for the defect's structures."]}}